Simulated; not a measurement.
{"formula": "Ca2BN2F", "space_group": "Pnma", "property": "lattice thermal conductivity", "of": {"temperature_K": 300}, "method": {"name": "the phonons' Boltzmann equation with three-phonon, four-phonon and isotope scattering, and wave-like tunnelling between branches, on forces from r²SCAN", "program": "The DFT code, phono3py 4.13 and FourPhonon 1.3, with our own scripts for the force constants", "known_error": "In our test of r²SCAN near 300 K on 44 crystals that are bonded in three dimensions, it lay typically 13% above single crystals' measured values and 50% above polycrystals', and one in ten was off by a factor of 2."}, "notes": ["The crystal is taken as perfectly ordered, and any mixing of its elements on one kind of site, as in a solid solution, would usually lower the conductivity, and greatly if their masses differ widely.", "The conductivity is a mean over directions, for the perfect lattice as it is at 0 K, whether or not that survives to this temperature.", "The force constants were fitted to the forces in 58 randomly displaced supercells, with Born charges found by perturbation theory with r²SCAN.", "The strongest bonds set the cubic forces' share, which says little of a loosely held atom.", "The carriers' medians are weighted by the heat that each mode carries, and that of the free path needn't be the product of the other two. These medians follow whichever modes still carry the heat, so more scattering can raise them.", "The carriers' speed along a direction is only its part that way, and the figures that name no direction are of the mean.", "Branches are counted from the lowest at each wavevector.", "The phonons' mesh has 275 wavevectors, and a listed mode's share of the heat is that of all its equivalent wavevectors together. The modes nearest Γ also stand for the longer waves that the mesh misses, so their shares, and those of the lowest frequencies, depend on the mesh.", "Tunnelling between branches is in the conductivity, and is left out of the shares of the heat and of the medians.", "The grains' walls are taken to scatter every phonon. The values by axis within one grain have the bulk crystal's tunnelling.", "An element's sites are numbered in the order in which the structure lists them.", "Wavevectors q are in the reciprocal axes of the conventional cell.", "The remaining notes are on the crystal's structure and ground state.", "The gap in r²SCAN is typically 20 to 30% too narrow, by our tests."], "values": {"conductivity_W_per_m_K": 4.5, "conductivity_by_axis_W_per_m_K": {"a": 3.9, "b": 6.8, "c": 2.7}, "isotopically_pure_conductivity_W_per_m_K": 4.5, "conductivity_in_100_nm_grains_W_per_m_K": 3.7, "conductivity_by_axis_within_one_100_nm_grain_W_per_m_K": {"a": 3.1, "b": 5.7, "c": 2.2}, "frequency_below_which_heat_is_carried_in_100_nm_grains_cm-1": {"50%": 105, "90%": 207}, "percent_of_heat_by_the_lowest_three_branches_in_100_nm_grains": 45, "lattice_thermal_diffusivity_mm2_per_s": 2.0, "isochoric_heat_capacity_MJ_per_m3_K": 2.25, "heat_carriers": {"median_free_path_nm": 12, "median_speed_km_per_s": 3.1, "median_lifetime_ps": 3.5, "percent_of_heat_capacity_that_carries_half_the_heat": 2.2}, "heat_carriers_along_the_best_direction": {"median_speed_km_per_s": 2.4, "median_lifetime_ps": 3.3, "percent_of_heat_capacity_that_carries_half_the_heat": 2.2}, "heat_carriers_along_the_worst_direction": {"median_speed_km_per_s": 2.1, "median_lifetime_ps": 4.8, "percent_of_heat_capacity_that_carries_half_the_heat": 0.68}, "frequency_below_which_heat_is_carried_cm-1": {"50%": 84, "90%": 197}, "percent_of_heat_by_frequency_cm-1": {"0 to 50": 22, "50 to 100": 33, "100 to 150": 21, "150 to 200": 15, "200 to 250": 4, "250 to 300": 2, "over 300": 3}, "percent_of_heat_by_branch": {"1": 19, "2": 18, "3": 16, "4": 7, "5": 3, "6": 3, "7 to 72": 34}, "modes_that_carry_the_most_heat": [{"branch": 3, "at": "q = (1/5, 0, 0)", "equivalent_wavevectors": 2, "frequency_cm-1": 49, "speed_km_per_s": 6.5, "lifetime_ps": 20, "percent_of_heat": 3.5}, {"branch": 3, "at": "q = (0, 1/11, 0)", "equivalent_wavevectors": 2, "frequency_cm-1": 59, "speed_km_per_s": 6.9, "lifetime_ps": 12, "percent_of_heat": 2.8}, {"branch": 2, "at": "q = (1/5, 1/11, 0)", "equivalent_wavevectors": 4, "frequency_cm-1": 41, "speed_km_per_s": 3.5, "lifetime_ps": 26, "percent_of_heat": 2.4}, {"branch": 3, "at": "q = (0, 1/11, 1/5)", "equivalent_wavevectors": 4, "frequency_cm-1": 66, "speed_km_per_s": 6.2, "lifetime_ps": 7.8, "percent_of_heat": 2.3}, {"branch": 3, "at": "q = (1/5, 1/11, 0)", "equivalent_wavevectors": 4, "frequency_cm-1": 77, "speed_km_per_s": 6.8, "lifetime_ps": 5.4, "percent_of_heat": 1.8}, {"branch": 2, "at": "q = (1/5, 1/11, 1/5)", "equivalent_wavevectors": 8, "frequency_cm-1": 51, "speed_km_per_s": 3.6, "lifetime_ps": 9.6, "percent_of_heat": 1.7}, {"branch": 1, "at": "q = (1/5, 1/11, 1/5)", "equivalent_wavevectors": 8, "frequency_cm-1": 39, "speed_km_per_s": 3.1, "lifetime_ps": 12, "percent_of_heat": 1.6}, {"branch": 3, "at": "q = (0, 0, 1/5)", "equivalent_wavevectors": 2, "frequency_cm-1": 46, "speed_km_per_s": 6.5, "lifetime_ps": 9.0, "percent_of_heat": 1.4}], "heat_capacity_weighted_anharmonic_linewidth_percent_of_frequency": 1.7, "cubic_forces_at_classical_thermal_displacements_percent_of_harmonic": 17, "four_phonon_percent_of_heat_carrying_phonons_scattering": 11, "tunnelling_percent_of_conductivity": 10}, "structure": {"cell": {"a": 9.151, "b": 3.649, "c": 9.948}, "sites": [["Ca", "4c", 0.0255, 0.25, 0.1568], ["Ca", "4c", 0.1755, 0.25, 0.5261], ["B", "4c", 0.2355, 0.25, 0.8246], ["N", "4c", 0.1533, 0.25, 0.9368], ["N", "4c", 0.3215, 0.25, 0.7178], ["F", "4c", 0.4593, 0.25, 0.105]], "relaxed_in": "r²SCAN", "starting_structure": "a calculated one from the Materials Project"}, "ground_state": {"method": "r²SCAN", "program": "dft", "energy_above_hull_meV_per_atom": 0, "magnetic_order": "none"}, "notes_on_the_results": {"notes": ["The conductivity would be 16% higher without four-phonon scattering, and 1% lower in the relaxation-time approximation.", "Our own correction for the longest sound waves, which phono3py's mesh samples poorly, gives 11% of the conductivity.", "Tunnelling isn't calculated again for the mean values without four-phonon scattering, with one isotope of each element and in grains, but is held at 0.43 W/(m K).", "By the fitted force constants, the lowest optical mode at Γ is 61 cm⁻¹, moving the atoms mostly along b, with 59% of its kinetic energy on Ca (32% on Ca1 and 26% on Ca2) and 34% on N (21% on N1 and 13% on N2); and the lowest mode of the waves that double the cell, at q = (0, 0, 1/2), is 35 cm⁻¹, moving the atoms mostly along b, with 59% of its kinetic energy on Ca (30% on Ca1 and 29% on Ca2), 25% on N (14% on N1 and 11% on N2) and 11% on F. Under 40 cm⁻¹ the fit can be off by tens of cm⁻¹, and can hide a weak instability.", "A separate calculation of its harmonic spectrum, by frozen waves, found no imaginary mode at its own wavevectors."]}, "run_times": {"this_property": ["Drawing of randomly displaced supercells: 3 s on 4 vCPUs (AMD EPYC).", "r²SCAN single point, 8 runs (120 atoms, 1 k-point): 17 to 21 s each on 4 vCPUs (AMD EPYC), summing to 2.6 min.", "r²SCAN single point, 54 runs: from 9 s (96 atoms, 4 k-points) to 40 s (120 atoms, 2×2×2 k-mesh) on 16 vCPUs (AMD EPYC), summing to 15 min.", "r²SCAN DFPT permittivity and Born charges with their ground state (24 atoms, 32 k-points, further k-points of its own for the field's response): 16 s on 16 vCPUs (AMD EPYC).", "phono3py and FourPhonon, phonon Boltzmann transport with three-phonon scattering and randomly sampled four-phonon processes, after a fit of force constants to given forces (24 atoms, 275 three-phonon q-points): 4.6 min on 16 vCPUs (Intel Xeon).", "Together these used 5.6 vCPU-hours."]}}